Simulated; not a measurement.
{"formula": "C10H16N6O4S", "space_group": "P-1", "property": "effective masses", "method": {"name": "r²SCAN+rVV10 without spin–orbit coupling or phonons, as the bare bands' conductivity masses, averaged over each edge's carriers at 300 K", "program": "The DFT code and BoltzTraP2 26.3.1"}, "notes": ["A carrier's mass is the harmonic mean over directions.", "The distance to the next band is the least at one k-point, among the states within 0.1 eV of the edge.", "A density-of-states mass gives the effective density of states at 300 K, and can lie under the conductivity mass where a band isn't parabolic.", "Values are capped at 50 mₑ. A heavier mass is only rough, and the interpolation's noise can make it far too light.", "Coordinates of k are in the reciprocal axes of the conventional cell.", "The remaining notes are on the crystal's structure and ground state.", "In a crystal of molecules, the gap in r²SCAN+rVV10 was typically 35 to 45% narrower than by G₀W₀ in our tests."], "caution": "The crystal's structure or ground state is in some doubt; see the notes after the results.", "structure": {"cell": {"a": 6.272, "b": 7.152, "c": 15.344, "alpha": 98.71, "beta": 89.93, "gamma": 105.87}, "sites": [["C", "2i", 0.0203, 0.2698, 0.0875], ["C", "2i", 0.0427, 0.2672, 0.4998], ["C", "2i", 0.0197, 0.7906, 0.659], ["C", "2i", 0.0956, 0.4452, 0.8677], ["C", "2i", 0.1232, 0.2654, 0.4151], ["C", "2i", 0.1961, 0.3217, 0.5799], ["C", "2i", 0.187, 0.7863, 0.4911], ["C", "2i", 0.2472, 0.8426, 0.6486], ["C", "2i", 0.2775, 0.6808, 0.9794], ["C", "2i", 0.3319, 0.8405, 0.5645], ["H", "2i", 0.046, 0.2046, 0.2757], ["H", "2i", 0.0795, 0.7843, 0.2239], ["H", "2i", 0.1607, 0.1853, 0.8209], ["H", "2i", 0.1517, 0.432, 0.6283], ["H", "2i", 0.153, 0.0402, 0.0559], ["H", "2i", 0.1691, 0.492, 0.1932], ["H", "2i", 0.1842, 0.1924, 0.6117], ["H", "2i", 0.2519, 0.7846, 0.4255], ["H", "2i", 0.3004, 0.3093, 0.4063], ["H", "2i", 0.2918, 0.2208, 0.1437], ["H", "2i", 0.3685, 0.3794, 0.5633], ["H", "2i", 0.4066, 0.7152, 0.2819], ["H", "2i", 0.4723, 0.8723, 0.0803], ["H", "2i", 0.4599, 0.5072, 0.2738], ["H", "2i", 0.4536, 0.3434, 0.9529], ["H", "2i", 0.5094, 0.8843, 0.557], ["O", "2i", 0.3166, -0.004, 0.8137], ["O", "2i", 0.3673, 0.9566, 0.2816], ["O", "2i", 0.3435, 0.5735, 0.2775], ["O", "2i", 0.4692, 0.7245, 0.7634], ["N", "2i", 0.0616, 0.2744, 0.8145], ["N", "2i", 0.0444, 0.4432, 0.1426], ["N", "2i", 0.1402, 0.7955, 0.975], ["N", "2i", 0.1635, 0.1684, 0.0981], ["N", "2i", 0.2594, 0.5047, 0.9286], ["N", "2i", 0.4431, 0.7422, 0.0397], ["S", "2i", 0.429, 0.9059, 0.7424]], "relaxed_in": "r²SCAN+rVV10", "starting_structure": "a measured one from the Crystallography Open Database"}, "values": {"electron_mass_mₑ": 15, "electron_masses_by_direction_mₑ": {"at 16° from [1−10]": 8.6, "at 14° from [110]": 16, "at 4° from c": 44}, "electron_density_of_states_mass_mₑ": 11, "effective_density_of_conduction_states_at_300_K_per_cm3": 9.1e+20, "conduction_bottom_at": "near k = (0.41, −0.21, 0.48)", "distance_to_the_next_conduction_band_eV": 0.01, "hole_mass_mₑ": 3.5, "hole_masses_by_direction_mₑ": {"along b": 1.2, "at 2° from the normal to the bc plane": 47, "normal to the ab plane": "over 50"}, "hole_density_of_states_mass_mₑ": 5.5, "effective_density_of_valence_states_at_300_K_per_cm3": 3.3e+20, "valence_top_at": "zone-boundary point k = (0.5, 0, −0.5)", "distance_to_the_next_valence_band_eV": 0.46}, "ground_state": {"method": "r²SCAN+rVV10", "program": "dft", "energy_above_hull_meV_per_atom": 116, "magnetic_order": "none"}, "notes_on_the_results": {"notes": ["The conduction band comes within 0.02 eV of its bottom at the zone-boundary point k = (0.5, 0, 0) too.", "The valence band comes within 0.02 eV of its top at the zone-boundary point k = (0.5, 0, 0) too.", "Holes, whose edge lies at the zone-boundary point k = (0.5, 0, −0.5): 1.18 mₑ along b, 47.0 at 2° from the normal to the bc plane and 17000 normal to the ab plane, with a harmonic mean of 3.47. Their band comes within 0.02 eV of that edge at the zone-boundary point k = (0.5, 0, 0), where the gap counts as direct. Their density-of-states mass, with all bands and valleys, is 5.53 mₑ. At the edge's own wavevector, the next band lies 0.54 eV lower. Among the states within 0.1 eV of the edge, that vertical distance falls to about 0.46 eV.", "The remaining notes are on the crystal's structure and ground state.", "The crystal's relaxation moved far from the starting structure.", "Its volume ends 6% smaller than in the measured structure from which it began. The calculation leaves out thermal and zero-point expansion."], "on_the_method": {"known_error": "We have no test on crystals of molecules or on bands as narrow as its electrons' and holes', whose masses depend strongly on the functional, and whose real carriers often hop as small polarons."}}, "run_times": {"this_property": ["r²SCAN+rVV10 single point with band energies, 6 runs (74 atoms, 18 k-points): from 12 s (bands at 1 k-point) to 1.8 min (bands at 320 k-points) on 16 vCPUs (AMD EPYC), summing to 5.1 min.", "BoltzTraP2, band interpolation and Boltzmann transport (74 atoms, 9 bands, 395 irreducible k-points): 5 s on 4 vCPUs (AMD EPYC).", "Together these used 82 vCPU-minutes."]}}